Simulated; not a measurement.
{"fragment": "N(CH3)2", "formula": "C2H6N", "face": "β-Mo₂N(001)", "about": "Part of a network of reactions for the thermal atomic layer deposition of Mo2N on itself. The slab was cut from the crystal at rev-vdW-DF2's lattice (a = 4.244, c = 7.987 Å), and is 10.3 Å thick, with its lowest 67% of atoms held and Mo and N outermost. In rev-vdW-DF2 it had the lowest surface energy of 12 endings with the film's own formula, of 8 low-index faces that aren't polar, each in its smallest cell. In rev-vdW-DF2's tests of this slab with Cl, CO and an adatom, a finer k-mesh than the energies' moved an energy of adsorption by up to 0.03 eV (1.3%), a wider cell (where the site was the same) by 0.01 eV (0.4%), and more held layers by 0.01 eV (0.6%), where the percentages are of those energies' mean size. In rev-vdW-DF2 3.5% of the bulk crystal's phonon modes are imaginary, down to 125i cm⁻¹, so it may distort, though this slab didn't. By that functional's static energies this ending would take up more N wherever the film is stable, so a lone fragment here binds to a face that would probably be partly covered. Vibrations are taken on a rigid slab, so by the reduced mass the stretch of a bond to one of its N, other than H's, can be a quarter or more too low. The film is taken to be this form of the crystal, though it may grow in another, or be amorphous.", "method": "Plane-wave PAW DFT. rev-vdW-DF2 made the structures and vibrations, from starts that learned potentials proposed, and r²SCAN+rVV10, optB88-vdW and RPBE are single points on those structures. optB88-vdW is close kin to rev-vdW-DF2, so their agreement shows little, and RPBE has no dispersion, so it binds large fragments too weakly. A star marks what is adsorbed. Each fragment is alone in its cell on a clean face, where a film that grows is crowded and rough. Energies are electronic, with no zero-point energy unless they say so. The slab is Mo72N36, with its lowest 72 atoms held, in a cell of 1.08 nm² by 27.5 Å, with a dipole correction. Its k-mesh is 2×2 shifted for structures and 3×3 shifted for energies, which are extrapolated from a Gaussian smearing of 0.2 eV. Each energy had a search for lower electronic states. rev-vdW-DF2's also tested for a magnet, and the other methods have spin only where it found one. Free molecules and solids were relaxed in rev-vdW-DF2 too, in cells and meshes of their own, and each method has one cutoff for them and the slab. Atoms count as bonded within 1.22 times the sum of their covalent radii plus 0.1 Å, and hollows of different stacking aren't told apart. Wavenumbers are with the slab held still, so by the reduced mass the stretch of a bond to one of its atoms is too low, by up to about half where that atom is much the lighter.", "search": "The learned potential PET-MAD relaxed 112 starts, which were made by docking it at random sites. It then tried 64 changes to the lowest. Another learned potential relaxed 144 more starts. DFT relaxed 5 of the proposed structures.", "known_errors": ["Against 9 binding energies of H, O and small molecules on Ru, Rh and Ir, derived from measurements, the mean absolute error was 0.33 eV (29% of the mean size) in rev-vdW-DF2, 0.49 (43%) in r²SCAN+rVV10, 0.33 (29%) in optB88-vdW and 0.29 (25%) in RPBE. In rev-vdW-DF2, all of them were too strong. RPBE's error is mostly that of NH₃ and two alkanes, which it binds too weakly or not at all. In rev-vdW-DF2, 7 differences between them of over 0.2 eV (0.61 on average) were 25% off, and 100% had the right sign. So rev-vdW-DF2 missed our pass mark (0.2 eV and 25%, with differences under 50% off and 85% right in sign). Trends between faces are barely tested. No measured case had a halogen, a precursor or a large ligand, or was on Mo or a compound.", "A random 75 early fragments were searched again, about three times as hard and from another seed. In rev-vdW-DF2 that found a state over 0.1 eV lower (3% of a mean formation energy) in 6 of them, by at most 0.8 eV. The larger ones among them had had about 50 to 65 starts on PET-MAD, where later ones have 112."], "first_starts_that_became_something_else_on_PET-MAD": {"CH3NCH2* + H*": 2}, "formation_energy_eV": {"reaction": "2 CH4(g) + NH3(g) → N(CH3)2* + 2.5 H2(g)", "rev-vdW-DF2": 0.8, "r²SCAN+rVV10": 0.91, "optB88-vdW": 0.71, "RPBE": 2.11, "range": "1.40 eV, 124% of their mean size (0.20 eV without RPBE)", "signs": "agree"}, "in_rev-vdW-DF2": {"bonded": "N to 2 Mo", "bonds_to_the_slab_Å": {"N5–Mo(s)": [2.25, 2.27]}, "own_bonds_Å": {"C1–H2": 1.11, "C1–H3": 1.09, "C1–H4": 1.11, "C1–N5": 1.48, "N5–C6": 1.47, "C6–H7": 1.11, "C6–H8": 1.11, "C6–H9": 1.11}, "bader_charge_e": -0.51, "bader_charges_e": {"C1": 0.3, "H2": -0.01, "H3": 0.01, "H4": -0.01, "N5": -1.07, "C6": 0.31, "H7": 0.01, "H8": -0.05, "H9": 0.01}, "work_function_eV": {"clean": 4.15, "with_it": 3.83}, "d_band_centre_of_the_bonded_atoms_when_clean_eV": -0.3, "largest_move_of_a_slab_atom_Å": 0.21, "wavenumbers_cm-1": "92 126 132 233 253 267 295 390 498 895 995 1065 1085 1112 1170 1356 1393 1409 1420 1436 1436 2813 2878 2894 2917 2922 3025", "poses_and_their_eV_above_it_on_the_structures_mesh": [["N to 2 Mo", 0.0], ["N to 1 Mo", 0.09], ["N to 1 Mo", 0.12], ["N to 1 Mo", 0.24]], "structure_Å": "C1 0.00 0.00 2.56; H2 -0.12 -0.87 3.24; H3 1.00 -0.05 2.12; H4 -0.07 0.92 3.17; N5 -1.06 -0.01 1.53; C6 -2.32 0.04 2.27; H7 -2.39 0.97 2.88; H8 -3.19 0.01 1.59; H9 -2.42 -0.82 2.96; Mo(s) -0.76 1.33 -0.27; Mo(s) -0.79 -1.43 -0.19"}, "run_times": ["a search for a fragment's poses with the learned potential PET-MAD (117 atoms): 892 s on 16 vCPUs (Intel Xeon).", "relaxations with a learned potential, and not DFT (117 atoms): 14 s on one shared H100.", "rev-vdW-DF2 relaxation of a slab, 6 runs (108 to 117 atoms): 56 to 728 s each on 16 vCPUs (AMD EPYC, Intel Xeon).", "rev-vdW-DF2 single point on a slab, with a search for lower electronic states, 4 runs (108 to 117 atoms): 31 to 1,487 s each on 16 vCPUs (AMD EPYC, Intel Xeon).", "r²SCAN+rVV10 single point on a slab, with a search for lower electronic states, 2 runs (108 to 117 atoms): 227 to 260 s each on 16 vCPUs (AMD EPYC).", "optB88-vdW single point on a slab, with a search for lower electronic states, 2 runs (108 to 117 atoms): 94 to 95 s each on 16 vCPUs (AMD EPYC, Intel Xeon).", "RPBE single point on a slab, with a search for lower electronic states, 2 runs (108 to 117 atoms): 58 to 122 s each on 16 vCPUs (AMD EPYC, Intel Xeon).", "rev-vdW-DF2 force constants of an adsorbate by finite differences in the DFT code, 2 runs (117 atoms): 541 to 846 s each on 16 vCPUs (AMD EPYC)."]}